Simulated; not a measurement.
{"formula": "Hf3Ni3PdAs4", "space_group": "Pm", "property": "relaxed structure and formation energy", "method": {"name": "r²SCAN", "program": "dft", "known_error": "On compounds other than oxides and halides in our tests, it missed measured formation enthalpies by 0.06 eV per atom and volumes by 1.6% on average. Its competing phases and elements may have used any of our builds. Put on one zero, their energies agreed within 0.13 meV per atom in nine of ten, but about one magnetic run in fifty ended in another state."}, "notes": ["A learned potential took the relaxation's first steps, and DFT finished it. No distortion of lower symmetry was looked for, except any that an order of spins or orbitals brings, so the crystal may be unstable against one.", "The values with spin–orbit coupling rest on a further run, with no atom moved. All the others leave it out.", "The hull is built from a list of measured and predicted phases of these elements, in the same method. Most of those were relaxed by a learned potential and then loosely by DFT, which in a few left the potential's cell as it was.", "In our tests the cohesive energies of 22 transition metals missed by 0.4 eV per atom on average, and a compound carries its elements' errors in proportion.", "The states at the Fermi level are averaged over about 0.1 eV.", "A label such as Hf1 counts that element's sites, in the structure's order.", "Our list of phases has no other structure of this formula, so none was compared."], "structure": {"cell": {"a": 6.454, "b": 3.825, "c": 7.255, "beta": 90.97}, "sites": [["Hf", "1a", 0, 0, 0], ["Hf", "1a", 0.4913, 0, 0.8586], ["Hf", "1b", 0.5542, 0.5, 0.4787], ["Ni", "1a", 0.412, 0, 0.2266], ["Ni", "1a", 0.8747, 0, 0.6189], ["Ni", "1b", 0.6592, 0.5, 0.1121], ["Pd", "1b", 0.1731, 0.5, 0.7306], ["As", "1a", 0.2603, 0, 0.5239], ["As", "1a", 0.7894, 0, 0.3003], ["As", "1b", 0.281, 0.5, 0.0791], ["As", "1b", 0.7803, 0.5, 0.7993]], "relaxed_in": "r²SCAN", "before_relaxation": {"source": "a calculated one from the Open Quantum Materials Database", "space_group": "Pm", "cell": {"a": 6.463, "b": 3.842, "c": 7.33, "beta": 90.81}, "sites": [["Hf", "1a", 0, 0, 0], ["Hf", "1a", 0.4914, 0, 0.8608], ["Hf", "1b", 0.5568, 0.5, 0.4814], ["Ni", "1a", 0.4138, 0, 0.2295], ["Ni", "1a", 0.8771, 0, 0.6196], ["Ni", "1b", 0.6613, 0.5, 0.1141], ["Pd", "1b", 0.1752, 0.5, 0.7333], ["As", "1a", 0.2611, 0, 0.5258], ["As", "1a", 0.794, 0, 0.3023], ["As", "1b", 0.2802, 0.5, 0.0821], ["As", "1b", 0.7808, 0.5, 0.801]]}}, "values": {"formation_energy_eV_per_atom": -0.797, "energy_above_hull_meV_per_atom": 20, "cohesive_energy_eV_per_atom": 5.22, "band_gap_eV": 0.0, "states_at_fermi_level_per_eV_per_atom": 0.12, "unenhanced_sommerfeld_coefficient_mJ_per_K2_per_mol_of_atoms": 0.28, "density_g_per_cm3": 10.37, "volume_Å3_per_atom": 16.28, "magnetic_order": "none", "formation_energy_with_spin_orbit_eV_per_atom": -0.795, "band_gap_with_spin_orbit_eV": 0.0, "states_at_fermi_level_with_spin_orbit_per_eV_per_atom": 0.12, "dimensions_of_bonding": 3, "is_polar": true, "nearest_neighbours_Å": {"Ni–As": 2.34, "Pd–As": 2.5, "Hf–As": 2.59}, "neighbours": {"Hf1": "5 As (1 at 2.59, 2 at 2.69 and 2 at 2.78 Å), 4 Ni (1 at 2.87, 2 at 3.04 and 1 at 3.10 Å), 2 Pd at 2.97 Å and 2 Hf at 3.35 and 3.42 Å", "Hf2": "5 As (2 at 2.71, 1 at 2.83 and 2 at 2.85 Å), 4 Ni (1 at 2.73, 2 at 2.85 and 1 at 3.05 Å), 2 Pd at 2.95 Å and 4 Hf (1 at 3.35, 2 at 3.38 and 1 at 3.42 Å) [1 more As at 3.71 Å]", "Hf3": "5 As (3 at 2.72 and 2 at 2.78 Å), 5 Ni (1 at 2.76, 2 at 2.79 and 2 at 2.98 Å), 1 Pd at 3.09 Å and 2 Hf at 3.38 Å [1 more As at 3.37 Å]", "Ni1": "4 As (2 at 2.34, 1 at 2.38 and 1 at 2.48 Å), 2 Ni at 2.63 Å and 4 Hf (1 at 2.73, 2 at 2.79 and 1 at 3.10 Å) [NiAs₄ tetrahedron, angles 103 to 116°]", "Ni2": "4 As (1 at 2.37, 2 at 2.40 and 1 at 2.59 Å), 2 Pd at 2.82 Å and 4 Hf (1 at 2.87, 2 at 2.98 and 1 at 3.05 Å) [NiAs₄ tetrahedron, angles 87 to 118°]", "Ni3": "4 As (1 at 2.41, 1 at 2.45 and 2 at 2.49 Å), 2 Ni at 2.63 Å and 5 Hf (1 at 2.76, 2 at 2.85 and 2 at 3.04 Å) [NiAs₄ tetrahedron, angles 100 to 114°]", "Pd": "4 As (2 at 2.50, 1 at 2.59 and 1 at 2.61 Å), 2 Ni at 2.82 Å and 5 Hf (2 at 2.95, 2 at 2.97 and 1 at 3.09 Å)", "As1": "2 Ni at 2.38 and 2.59 Å, 2 Pd at 2.50 Å and 3 Hf (2 at 2.72 and 1 at 2.83 Å)", "As2": "4 Ni (1 at 2.37, 1 at 2.48 and 2 at 2.49 Å) and 3 Hf (1 at 2.59 and 2 at 2.78 Å)", "As3": "3 Ni (2 at 2.34 and 1 at 2.45 Å), 1 Pd at 2.61 Å and 4 Hf (2 at 2.69 and 2 at 2.85 Å)", "As4": "3 Ni (2 at 2.40 and 1 at 2.41 Å), 1 Pd at 2.59 Å and 5 Hf (2 at 2.71, 1 at 2.72 and 2 at 2.78 Å)"}, "shortest_distances_of_other_pairs_Å": {"Pd–Pd": 3.82}, "lowest_mixture_of_other_formulas": [{"formula": "Hf3Ni3As4", "space_group": "I-43d", "share_of_atoms": 0.832, "formation_energy_eV_per_atom": -0.851, "structure_is_from": "Alexandria"}, {"formula": "HfPd3", "space_group": "P6_3/mmc", "share_of_atoms": 0.092, "formation_energy_eV_per_atom": -0.881, "structure_is_from": "the Materials Project"}, {"formula": "NiPd2As2", "space_group": "Ibam", "share_of_atoms": 0.055, "formation_energy_eV_per_atom": -0.381, "structure_is_by_analogy": true}, {"formula": "Ni11As8", "space_group": "P4_12_12", "share_of_atoms": 0.021, "formation_energy_eV_per_atom": -0.309, "structure_is_from": "the Materials Project"}], "energy_above_that_mixture_meV_per_atom": 20}, "notes_on_the_results": {"notes": ["Through its 5 As, Hf1 shares edges with 4 Hf, 4 Ni and 2 Pd, and corners with 8 Hf (Hf–As–Hf 133 to 138°) and 8 Ni. Through its 5 As, Hf2 shares edges with 6 Hf, 4 Ni and 2 Pd, and corners with 4 Hf (Hf–As–Hf 133 to 138°), 6 Ni and 2 Pd. Through its 5 As, Hf3 shares edges with 4 Hf, 5 Ni and 1 Pd, and corners with 4 Hf (Hf–As–Hf 134 to 135°), 5 Ni and 3 Pd. Through its 4 As, Ni1 shares edges with 4 Hf and 2 Ni, and corners with 6 Hf, 4 Ni (Ni–As–Ni 109 to 131°) and 4 Pd. Through its 4 As, Ni2 shares edges with 4 Hf and 2 Pd, and corners with 8 Hf and 8 Ni (Ni–As–Ni 106 to 131°). Through its 4 As, Ni3 shares edges with 5 Hf and 2 Ni, and corners with 5 Hf, 6 Ni (Ni–As–Ni 100 to 127°) and 2 Pd. Through its 4 As, Pd shares edges with 5 Hf and 2 Ni, and corners with 5 Hf, 6 Ni and 2 Pd (Pd–As–Pd 100°).", "The formation energy is relative to hcp Hf, ferromagnetic fcc Ni, fcc Pd (ferromagnetic in r²SCAN, unlike the real metal; the moments lower that metal by about 10 meV per Pd atom) and black As (not its usual form).", "No lower state came from starting with parallel spins.", "It has no gap, as the valence and conduction bands overlap, by at least 0.23 eV.", "With spin–orbit coupling it has no gap, as the valence and conduction bands overlap by at least 0.21 eV. Without it there is none, as they overlap by at least 0.23 eV. The two overlaps come from different k-points, so a change in them needn't all be the coupling's."]}, "run_times": {"relaxation_and_ground_state": ["The learned potential PET-OMat, first guess at the structure, which DFT may not use (11 atoms): 9 s on 4 vCPUs (AMD EPYC).", "r²SCAN single point, 2 runs (11 atoms): 40 s (192 k-points, light settings) and 47 s (48 k-points, spin-polarised) on 4 vCPUs (Intel Xeon).", "r²SCAN single point, 3 runs (11 atoms): from 20 s (192 k-points, spin-polarised, light settings) to 45 s (500 k-points) on 16 vCPUs (Intel Xeon), summing to 1.7 min.", "r²SCAN relaxation (11 atoms, 210 k-points, 5 steps): 18 s on 16 vCPUs (AMD EPYC).", "r²SCAN single point with band energies, 3 runs (11 atoms, 240 k-points): from 11 s (bands at 53 k-points) to 2.9 min (bands at 1,148 k-points) on 16 vCPUs, summing to 4.3 min.", "r²SCAN single point with band energies (11 atoms, 240 k-points, bands at 25 k-points): 76 s on 4 vCPUs (Intel Xeon).", "r²SCAN single point with density of states (11 atoms, 96 k-points, 768-point k-mesh for the density of states): 18 s on 16 vCPUs (AMD EPYC).", "r²SCAN+SOC single point with density of states (11 atoms, 96 k-points, 768-point k-mesh for the density of states): 2.2 min on 16 vCPUs (Intel Xeon).", "r²SCAN+SOC single point with band energies (11 atoms, 96 k-points, bands at 15 k-points): 22 s on 16 vCPUs (AMD EPYC).", "Together these used 2.6 vCPU-hours."]}}